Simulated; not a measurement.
{"formula": "Ba3V(BO3)3", "space_group": "R-3", "property": "Bader charges", "method": {"name": "r²SCAN+U (U = 1 eV on V), with Bader's analysis of the density", "program": "our DFT code", "known_error": "In our tests on over 100 crystals, our DFT code's and VASP's mean charges of an element differed by 0.01 e in the median, and by about 0.3 e at most, in perchlorates, where our DFT code's match a calculation with all the electrons."}, "notes": ["A Bader charge is not an oxidation state: in a salt it's usually smaller, and in an alloy it also counts how the atoms share the space.", "Our own script averages the atoms' charges, and gives any maximum of the density on a bond between two like atoms of a non-metal or metalloid to those atoms.", "The remaining notes are on the crystal's structure and ground state.", "In our tests on oxides, the gap in r²SCAN with a U missed measured ones by 0.5 eV on average, and was about as often too wide as too narrow.", "r²SCAN+U can choose the wrong magnetic order, or give one to a crystal that really has none."], "caution": "The crystal's structure or ground state is in some doubt; see the notes after the results.", "values": {"mean_charges_e": {"Ba": 1.62, "V": 2.02, "B": 2.39, "O": -1.56}, "mean_basin_volumes_Å3": {"Ba": 23.1, "V": 8.1, "B": 1.5, "O": 14.6}}, "structure": {"cell": {"a": 12.641, "c": 9.233}, "sites": [["Ba", "18f", 0.0388, 0.4714, 0.3035], ["V", "3a", 0, 0, 0], ["V", "3b", 0, 0, 0.5], ["B", "18f", 0.0532, 0.1794, 0.233], ["O", "18f", 0.014, 0.258, 0.1897], ["O", "18f", 0.0286, 0.8872, 0.1379], ["O", "18f", 0.0461, 0.1503, 0.3791]], "relaxed_in": "r²SCAN+U (U = 1 eV on V)", "starting_structure": "a guess, made by putting other elements into another crystal's structure, and relaxing or resizing it with learned potentials"}, "ground_state": {"method": "r²SCAN+U", "program": "our DFT code", "energy_above_hull_meV_per_atom": 0, "magnetic_order": "ferromagnetic", "kind_of_order_is_decided_in_this_method": false}, "notes_on_the_results": {"notes": ["The remaining notes are on the crystal's structure and ground state.", "The magnetic order is undecided, since the lowest states are too close to rank with confidence."]}, "run_times": {"this_property": ["Our DFT code, r²SCAN+U single point with Bader charges (32 atoms, 128 k-points, spin-polarised): 63 s on 16 vCPUs (AMD EPYC)."]}}